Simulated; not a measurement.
{"formula": "Rb3TlPu2Se6", "space_group": "C2/m", "property": "effective masses", "method": {"name": "r²SCAN+rVV10 without spin–orbit coupling or phonons, as the bare bands' conductivity masses, averaged over each edge's carriers at 300 K", "program": "The DFT code and BoltzTraP2 26.3.1", "known_error": "We have no test on magnets or on bands as narrow as its electrons', whose masses depend strongly on the functional, and whose real carriers often hop as small polarons."}, "notes": ["A carrier's mass is the harmonic mean over directions.", "The distance to the next band is the least at one k-point, among the states within 0.1 eV of the edge.", "A density-of-states mass is that of one band with both spins which would hold as many carriers.", "The moments are held in their order, which a real crystal may have lost at 300 K. Another order, even of nearly the same energy, can halve or double a heavy mass.", "Values are capped at 50 mₑ. A heavier mass is only rough, and the interpolation's noise can make it far too light.", "In reality an actinide's 5f bands are much changed by spin–orbit coupling and by correlation, which are left out, so the figures for any edge that is made of them are only a rough guide.", "Coordinates of k are in the reciprocal axes of the conventional cell.", "The remaining notes are on the crystal's structure and ground state.", "A partly filled 5f shell has several states in r²SCAN, and a calculation can end in one that is up to 0.1 eV per atom above the lowest, with another gap and another ranking of the magnetic orders.", "r²SCAN puts the filled 5f levels of plutonium too high and the empty ones too low, so the real gap may be much wider than r²SCAN's.", "r²SCAN+rVV10 can choose the wrong magnetic order, or give one to a crystal that really has none."], "caution": "Some of these results are doubtful; see the notes after them.", "structure": {"cell": {"a": 7.566, "b": 13.137, "c": 8.151, "beta": 108.09}, "sites": [["Rb", "2a", 0, 0, 0], ["Rb", "4g", 0, 0.3496, 0], ["Tl", "2d", 0, 0.5, 0.5], ["Pu", "4h", 0, 0.1687, 0.5], ["Se", "4i", 0.1956, 0, 0.6931], ["Se", "8j", 0.2459, 0.1856, 0.2969]], "relaxed_in": "r²SCAN+rVV10", "starting_structure": "a calculated one from the Alexandria database"}, "values": {"electron_mass_mₑ": 12, "electron_masses_by_direction_mₑ": {"along a": 5.4, "along b": 18, "normal to the ab plane": "over 50"}, "electron_density_of_states_mass_mₑ": 8.8, "effective_density_of_conduction_states_at_300_K_per_cm3": 6.6e+20, "conduction_bottom_at": "Γ", "distance_to_the_next_conduction_band_of_its_spin_eV": 0.0, "distance_to_the_conduction_bottom_of_the_other_spin_eV": 1.5, "hole_mass_mₑ": 2.2, "hole_masses_by_direction_mₑ": {"at 20° from a": 1.1, "along b": 3.2, "at 20° from the normal to the ab plane": 6.9}, "hole_density_of_states_mass_mₑ": 2.6, "effective_density_of_valence_states_at_300_K_per_cm3": 1.1e+20, "valence_top_at": "near k = (0, 0.41, 0.5)", "distance_to_the_next_valence_band_of_its_spin_eV": 0.34, "distance_to_the_valence_top_of_the_other_spin_eV": 0.06}, "ground_state": {"method": "r²SCAN+rVV10", "program": "dft", "energy_above_hull_meV_per_atom": 29, "magnetic_order": "ferromagnetic", "kind_of_order_is_decided_in_this_method": false}, "notes_on_the_results": {"notes": ["Electrons, whose edge lies at Γ: 5.41 mₑ along a, 17.6 along b and 120 normal to the ab plane, with a harmonic mean of 12.0. Their density-of-states mass, that of one band with both spins which would hold as many carriers as all their valleys do, is 8.84 mₑ. At the edge's own wavevector, the next band of its spin lies 0.17 eV higher. Among the states within 0.1 eV of the edge, that vertical distance falls to zero. The other spin's edge lies about 1.50 eV higher.", "HSE06 puts the conduction bottom near k = (0, 0.67, 0), so the electrons' masses may differ from these.", "HSE06 puts the valence top near k = (0, 0.35, 0.5), so the holes' masses may differ from these.", "The gap of these bands, 0.16 eV, is well under HSE06's, 0.59, so their edges may be other states than the real ones, or have other shapes.", "The remaining notes are on the crystal's structure and ground state.", "The ground state's moments on plutonium are the spins alone, without the orbital moments that spin–orbit coupling brings. The real moments on plutonium, and their order, may be quite different, or they may vanish.", "The magnetic order is undecided, since the states that were compared may fill their orbitals differently."]}, "run_times": {"this_property": ["r²SCAN+rVV10 single point with band energies, 6 runs (12 atoms, 108 k-points, spin-polarised): from 3.7 min (bands at 261 k-points) to 9.5 min (bands at 320 k-points) on 16 vCPUs, summing to 40 min.", "BoltzTraP2, band interpolation and Boltzmann transport (12 atoms, 8 bands, 562 irreducible k-points): 6 s on 4 vCPUs (Intel Xeon).", "Together these used 11 vCPU-hours."]}}